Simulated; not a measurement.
{"formula": "TiW", "space_group": "P2_1/m", "property": "magnetic ground state among collinear orders", "method": {"name": "r²SCAN", "program": "dft", "known_error": "On metals with no moment on V to Ni or in an f shell in our tests, it told rightly whether a magnet has a net moment or is an antiferromagnet in 4 of 7, gave moments to 7 of 18 that have no magnetic order, and made weak magnets' moments several times too large. Its competing phases and elements may have used one too. Put on one zero, their energies agreed within 0.13 meV per atom in nine of ten, but about one magnetic run in fifty ended in another state."}, "notes": ["The moments are spins alone, and a site's is that within a sphere whose radius is about 0.4 of its atom's shortest bond.", "The values with spin–orbit coupling rest on a further run, with no atom moved and the spins started along c. All the others leave it out."], "caution": "Some of these results are doubtful; see the notes after them.", "structure": {"cell": {"a": 2.747, "b": 4.503, "c": 5.299, "beta": 100.42}, "sites": [["Ti", "2e", 0.1435, 0.25, 0.3751], ["W", "2e", 0.6064, 0.25, 0.8809]], "relaxed_in": "r²SCAN", "starting_structure": "a calculated one from the Alexandria database"}, "values": {"magnetic_order": "antiferromagnetic", "kind_of_order_is_decided_in_this_method": false, "net_moment_μB_per_formula_unit": 0.0, "site_moments_μB": {"Ti": [0.24, -0.24]}, "with_spin_orbit": {"sizes_of_spin_moments_μB": {"Ti": 0.24}}, "without_it_on_the_same_k_points": {"sizes_of_spin_moments_μB": {"Ti": 0.24}}, "list_of_orders": [{"order": "the ground state's order (spins opposed in none of the Ti–Ti pairs at 2.77 Å and all at 2.80 Å)", "energy_meV_per_magnetic_atom": -1.1}, {"order": "no moments", "energy_meV_per_magnetic_atom": 0}]}, "ground_state": {"method": "r²SCAN", "program": "dft", "energy_above_hull_meV_per_atom": 48}, "notes_on_the_results": {"notes": ["By their coarse meshes of k-points, the list's energies can be several meV off.", "The magnetic order is undecided, since the lowest states are too close to rank with confidence. The values are for one of them. Spins are parallel out to 2.75 Å, and opposed in all of the Ti–Ti pairs at 2.80 Å and in all at 3.12 Å. The spins form alternating (010) layers, 2.3 Å apart. DFT often gives a metal weak moments that the real one lacks, so this one's may not be real.", "This is the lowest state found from ten collinear starts. The list's distances and energies, per Ti, are from rougher runs with fewer k-points, on the structure relaxed from parallel spins. With the two compared states relaxed and with the full k-points, this state lies 2.4 meV per Ti below the state without moments."]}}